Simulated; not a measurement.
{"material": "amorphous SiO₂/largely crystalline HfO₂ with an oxide layer of 75% Sn and 25% Mg", "family": "dipole layers between amorphous silica and largely crystalline hafnia", "design": {"dopant": "Sn", "codopant": "Mg", "share": 25}, "added_cations_1e14_per_cm2": {"Mg": 1.81, "Sn": 5.44}, "method": "Learned potentials made this structure. NEP89 quenched the two films, and PET-MAD relaxed them, and then, with every mass set to 25 u, melted the middle of the stack at 5000 K, held it at 3200 K for 4.5 ps, cooled it to 1400 K in 9 ps and then to 100 K, and relaxed it. r²SCAN at 500 eV (PAW, Γ point, dipole correction) then relaxed it for up to 12 steps, towards 0.12 eV/Å. Atoms tagged 0 stayed where the potentials put them, and those tagged 2 moved as one body. The undoped stacks' and crystalline oxides' values were calculated beforehand in the DFT code, with the same PAW files. A threshold shift is the vacuum step of a blank, which is the same stack with a layer of HfO₂, less this stack's.", "check_against_measurements": "This method missed its check: for six elements, differences between mean shifts were 0.32 V off, where 0.25 was allowed and predicting no change gives 0.44. That supports a large change's direction, and not its size. The other quantities are unchecked. No measured shift was compared for Sn.", "limits": "There is no silicon channel, gate metal or fixed charge, and the layer was put at the interface by hand. The potentials have no explicit long-range electrostatics. PET-MAD's energies favour large dipoles more than r²SCAN's do, so it probably exaggerates differences between layers. The slab's free faces can set its gap. The melt's height is fixed by an assumed volume for each oxide, which the added thickness mostly repeats.", "note": "This is one small glass. Its step scatters from glass to glass by 0.6 to 1.2 V, depending on the layer, so only the mean of many is a prediction. A state's shares are as the DFT code divides it among the atoms, and another division would give other shares.", "zero_of_the_shifts": "The blank only adds HfO₂ to HfO₂, which should shift nothing, yet its vacuum step lies 0.26 ± 0.05 V from that of the stack with no layer, for an unknown cause. So the zero of these shifts is unsure by about that much, and those from the blank were mostly more negative than the measured ones. This layer's mean shift is negative from the blank and positive from the stack with no layer, so the calculation doesn't show which way it moves a threshold.", "threshold_shift_of_all_cells_V": {"mean": -0.098, "standard_error": 0.077, "cells": 116, "mean_from_the_stack_with_no_layer": 0.179}, "r2SCAN": {"vacuum_step_hafnia_less_silica_eV": -1.456, "slab_gap_eV": 2.332, "highest_filled_state_shares": {"O": 0.96, "Si": 0.01, "Hf": 0.0, "Sn": 0.02, "Mg": 0.01}, "lowest_empty_state_shares": {"O": 0.59, "Si": 0.01, "Hf": 0.05, "Sn": 0.35, "Mg": 0.0}, "threshold_shift_V": -0.037, "largest_force_left_eV_per_angstrom": 0.111, "dopants": {"Mg": {"effective_coordination_number": 3.97, "oxygen_bond_angstrom": 2.01, "share_of_its_oxygens_on_Si": 0.33, "share_of_its_oxygens_on_Hf": 0.78}, "Sn": {"effective_coordination_number": 4.64, "oxygen_bond_angstrom": 2.006, "share_of_its_oxygens_on_Si": 0.27, "share_of_its_oxygens_on_Hf": 0.59}}, "Si_O_Si_bridges": 43, "oxygens_on_one_Si": 10, "O_O_bonds": 0}, "HSE06_on_that_structure": {"vacuum_step_hafnia_less_silica_eV": -1.552, "slab_gap_eV": 3.441}, "structure_from_the_learned_potentials": {"cell_angstrom": [10.5, 10.5, 29.0], "elements": "O Si Si O O Si Si O O Si O O Si O O O O O Si O O O O O O O O O Si O O Si O O O Si Si O O O Si O O O Si O O Si O O Si Si Si O Si O O O O Si O O Si Si Si O Si Si O O O O Hf Hf O Hf Hf O O O Hf Hf O O O O O O O O O O Hf O O O Hf Hf Hf O O O O O O Hf O Hf O O O O O O O O O Hf Hf Hf O O O Hf O O O Hf O O Hf Hf Hf O O Hf O O Hf O O Hf O Hf Sn O O O Sn Sn Sn O O O O O Sn O Mg O O O Mg O Sn O", "tags": "1000101111101001001100001010101011101111000010000101110001101010001001101211121122121222121222211212211122211212112222212111111212112122221111221111111111111111111111", "positions_angstrom": [[10.17, 0.06, 9.935], [2.773, 7.508, 6.046], [5.548, 6.995, 6.85], [3.584, 1.217, 7.791], [2.629, 2.155, 10.076], [3.217, 6.475, 8.557], [10.361, 4.958, 10.524], [2.818, 3.489, 12.444], [3.952, 10.402, 10.133], [4.263, 10.024, 11.703], [8.129, 2.463, 9.341], [2.497, 7.604, 7.646], [2.988, 4.817, 13.44], [8.548, 8.969, 5.888], [0.393, 4.509, 6.625], [9.326, 8.696, 11.424], [6.854, 7.806, 7.362], [10.115, 5.268, 8.988], [3.849, 1.321, 9.387], [4.156, 8.414, 11.769], [9.142, 8.653, 8.459], [6.147, 5.694, 6.089], [2.276, 0.732, 5.659], [8.913, 0.657, 7.426], [1.323, 4.335, 10.633], [10.33, 0.14, 5.281], [1.443, 1.231, 17.723], [8.212, 4.478, 7.332], [1.214, 1.227, 16.103], [4.796, 1.503, 5.509], [9.266, 3.949, 11.139], [2.027, 4.667, 6.579], [2.94, 6.808, 10.095], [1.529, 4.909, 14.151], [5.208, 2.164, 9.745], [0.05, 9.358, 8.879], [5.381, 3.777, 9.526], [5.202, 6.433, 16.753], [5.754, 10.432, 12.138], [1.536, 8.011, 12.092], [6.69, 4.342, 6.789], [7.545, 0.778, 5.165], [4.416, 7.71, 5.894], [2.776, 3.269, 6.169], [8.83, 10.171, 10.839], [5.593, 3.934, 7.932], [2.401, 5.958, 5.611], [9.656, 5.201, 7.44], [9.346, 6.672, 6.83], [7.163, 2.742, 12.001], [8.824, 0.057, 5.893], [2.718, 3.579, 10.817], [0.188, 7.835, 11.195], [0.764, 8.197, 9.715], [1.202, 10.078, 5.986], [2.55, 5.073, 8.067], [4.798, 6.534, 8.211], [10.245, 6.302, 11.38], [4.025, 4.367, 10.202], [6.364, 1.635, 5.922], [6.703, 4.423, 10.199], [6.475, 1.238, 7.504], [7.83, 3.346, 10.695], [3.366, 1.736, 6.276], [7.773, 1.135, 8.488], [0.888, 9.844, 7.577], [2.969, 7.357, 11.612], [8.456, 7.984, 7.154], [6.737, 3.186, 5.677], [3.293, 6.12, 12.567], [7.645, 0.022, 9.735], [1.851, 8.677, 5.393], [3.372, 0.776, 18.383], [4.627, 2.178, 23.409], [9.943, 8.895, 14.72], [9.776, 0.598, 18.293], [1.077, 8.574, 19.696], [2.876, 1.029, 23.833], [10.279, 3.578, 17.616], [10.276, 1.837, 19.723], [2.874, 10.095, 22.306], [6.38, 10.094, 22.304], [3.929, 1.458, 16.517], [4.627, 3.43, 21.827], [2.679, 7.514, 19.185], [6.379, 8.721, 23.774], [9.877, 8.72, 23.785], [8.138, 8.682, 21.823], [10.078, 7.31, 19.634], [2.875, 6.282, 23.834], [8.1, 1.655, 17.848], [4.627, 0.706, 22.018], [9.874, 4.84, 22.31], [8.126, 5.958, 22.014], [6.378, 1.029, 23.832], [2.882, 9.929, 20.043], [8.285, 8.509, 19.724], [4.626, 7.428, 23.406], [3.209, 5.686, 18.301], [1.119, 8.682, 21.823], [8.129, 3.432, 21.825], [9.902, 9.84, 20.151], [5.003, 6.711, 19.249], [6.541, 3.439, 15.886], [1.126, 0.709, 22.017], [2.873, 4.841, 22.312], [4.625, 5.956, 22.019], [0.928, 3.348, 19.579], [6.258, 4.517, 20.144], [6.378, 3.47, 23.78], [4.542, 9.434, 17.893], [8.129, 0.709, 22.014], [5.017, 1.895, 14.229], [0.569, 9.261, 17.836], [1.126, 3.431, 21.83], [2.872, 8.721, 23.774], [6.377, 6.28, 23.833], [8.129, 2.176, 23.408], [6.377, 4.842, 22.309], [9.628, 5.628, 18.466], [4.628, 8.681, 21.823], [9.956, 4.651, 20.181], [3.105, 4.698, 20.091], [4.507, 8.508, 19.751], [10.09, 0.97, 16.127], [8.023, 4.663, 17.572], [7.823, 6.822, 18.796], [8.128, 7.428, 23.405], [8.235, 9.671, 18.16], [9.872, 3.468, 23.784], [0.911, 4.579, 16.159], [4.615, 3.386, 15.882], [1.123, 7.429, 23.407], [2.815, 2.29, 19.565], [9.874, 6.276, 23.835], [9.877, 10.09, 22.308], [9.876, 1.025, 23.835], [1.124, 5.957, 22.019], [4.685, 3.239, 19.82], [4.847, 9.385, 14.909], [5.186, 1.449, 19.04], [8.405, 2.99, 16.345], [2.876, 3.471, 23.785], [1.126, 2.175, 23.412], [6.659, 1.31, 13.172], [7.909, 1.242, 14.728], [10.392, 6.435, 16.546], [8.438, 0.329, 12.287], [0.679, 8.261, 16.098], [6.385, 5.524, 18.325], [4.389, 8.135, 16.29], [0.402, 1.307, 13.262], [9.79, 3.751, 15.077], [1.696, 2.562, 15.376], [2.885, 4.51, 16.65], [2.517, 7.466, 16.292], [9.57, 0.252, 14.091], [3.182, 0.189, 12.711], [0.607, 3.126, 13.68], [6.368, 9.478, 20.07], [1.244, 5.274, 18.373], [4.858, 4.167, 17.992], [6.693, 0.378, 18.439], [1.944, 10.361, 15.5], [3.678, 0.467, 14.595], [4.247, 4.563, 14.367]]}, "structure_after_r2SCAN": {"cell_angstrom": [10.5, 10.5, 29.0], "elements": "O Si Si O O Si Si O O Si O O Si O O O O O Si O O O O O O O O O Si O O Si O O O Si Si O O O Si O O O Si O O Si O O Si Si Si O Si O O O O Si O O Si Si Si O Si Si O O O O Hf Hf O Hf Hf O O O Hf Hf O O O O O O O O O O Hf O O O Hf Hf Hf O O O O O O Hf O Hf O O O O O O O O O Hf Hf Hf O O O Hf O O O Hf O O Hf Hf Hf O O Hf O O Hf O O Hf O Hf Sn O O O Sn Sn Sn O O O O O Sn O Mg O O O Mg O Sn O", "tags": "1000101111101001001100001010101011101111000010000101110001101010001001101211121122121222121222211212211122211212112222212111111212112122221111221111111111111111111111", "positions_angstrom": [[10.203, 0.069, 9.919], [2.773, 7.508, 6.046], [5.548, 6.995, 6.85], [3.584, 1.217, 7.791], [2.654, 2.11, 10.069], [3.217, 6.475, 8.557], [10.382, 4.937, 10.518], [2.933, 3.443, 12.406], [4.061, 10.384, 10.115], [4.417, 9.98, 11.667], [8.136, 2.468, 9.324], [2.497, 7.604, 7.646], [3.223, 4.758, 13.4], [8.548, 8.969, 5.888], [0.393, 4.509, 6.625], [9.396, 8.678, 11.409], [6.854, 7.806, 7.362], [10.115, 5.268, 8.988], [3.889, 1.3, 9.379], [4.252, 8.374, 11.716], [9.142, 8.653, 8.459], [6.147, 5.694, 6.089], [2.276, 0.732, 5.659], [8.913, 0.657, 7.426], [1.327, 4.269, 10.654], [10.33, 0.14, 5.281], [1.77, 1.084, 17.665], [8.212, 4.478, 7.332], [1.516, 1.084, 16.051], [4.796, 1.503, 5.509], [9.267, 3.957, 11.126], [2.027, 4.667, 6.579], [2.94, 6.77, 10.099], [1.796, 4.829, 14.164], [5.235, 2.16, 9.74], [0.05, 9.358, 8.879], [5.394, 3.77, 9.522], [5.419, 6.292, 16.752], [5.921, 10.343, 12.116], [1.618, 7.979, 12.088], [6.69, 4.342, 6.789], [7.545, 0.778, 5.165], [4.416, 7.71, 5.894], [2.776, 3.269, 6.169], [8.885, 10.15, 10.817], [5.593, 3.934, 7.932], [2.401, 5.958, 5.611], [9.656, 5.201, 7.44], [9.346, 6.672, 6.83], [7.194, 2.7, 11.981], [8.824, 0.057, 5.893], [2.743, 3.542, 10.788], [0.265, 7.815, 11.186], [0.799, 8.206, 9.703], [1.202, 10.078, 5.986], [2.55, 5.073, 8.067], [4.798, 6.534, 8.211], [10.321, 6.284, 11.373], [4.024, 4.354, 10.166], [6.364, 1.635, 5.922], [6.705, 4.414, 10.21], [6.475, 1.238, 7.504], [7.844, 3.343, 10.685], [3.366, 1.736, 6.276], [7.773, 1.135, 8.488], [0.888, 9.844, 7.577], [3.053, 7.327, 11.606], [8.456, 7.984, 7.154], [6.737, 3.186, 5.677], [3.436, 6.096, 12.553], [7.678, 0.024, 9.746], [1.851, 8.677, 5.393], [3.716, 0.615, 18.318], [5.031, 1.983, 23.342], [10.196, 8.783, 14.689], [10.136, 0.468, 18.26], [1.463, 8.409, 19.621], [3.28, 0.834, 23.766], [10.613, 3.44, 17.574], [10.656, 1.685, 19.693], [3.278, 9.9, 22.239], [6.784, 9.898, 22.237], [4.248, 1.32, 16.464], [5.031, 3.236, 21.76], [3.06, 7.369, 19.051], [6.783, 8.526, 23.707], [10.281, 8.525, 23.718], [8.542, 8.488, 21.756], [10.459, 7.152, 19.564], [3.279, 6.087, 23.768], [8.449, 1.516, 17.811], [5.031, 0.511, 21.951], [10.278, 4.645, 22.243], [8.53, 5.763, 21.948], [6.782, 0.834, 23.765], [3.267, 9.754, 19.981], [8.68, 8.351, 19.66], [5.03, 7.233, 23.339], [3.582, 5.52, 18.251], [1.523, 8.487, 21.756], [8.533, 3.238, 21.758], [10.297, 9.679, 20.081], [5.383, 6.534, 19.252], [6.851, 3.32, 15.811], [1.53, 0.514, 21.95], [3.278, 4.646, 22.246], [5.03, 5.76, 21.952], [1.308, 3.193, 19.525], [6.652, 4.326, 20.074], [6.782, 3.275, 23.713], [4.893, 9.268, 17.809], [8.533, 0.514, 21.947], [5.254, 1.8, 14.18], [0.934, 9.106, 17.768], [1.53, 3.236, 21.763], [3.277, 8.526, 23.707], [6.781, 6.085, 23.766], [8.533, 1.981, 23.341], [6.781, 4.647, 22.242], [9.981, 5.469, 18.43], [5.032, 8.486, 21.756], [10.343, 4.486, 20.129], [3.485, 4.519, 20.033], [4.899, 8.348, 19.679], [10.392, 0.846, 16.081], [8.358, 4.52, 17.518], [8.186, 6.67, 18.73], [8.532, 7.233, 23.338], [8.621, 9.512, 18.098], [10.276, 3.273, 23.717], [1.24, 4.446, 16.123], [4.922, 3.272, 15.79], [1.527, 7.234, 23.34], [3.188, 2.126, 19.491], [10.278, 6.082, 23.768], [10.281, 9.895, 22.241], [10.281, 0.83, 23.768], [1.528, 5.762, 21.952], [5.062, 3.061, 19.753], [5.118, 9.259, 14.837], [5.538, 1.264, 18.969], [8.713, 2.847, 16.294], [3.281, 3.276, 23.718], [1.53, 1.98, 23.345], [6.882, 1.209, 13.142], [8.134, 1.107, 14.721], [10.724, 6.301, 16.515], [8.601, 0.321, 12.275], [0.976, 8.131, 16.02], [6.734, 5.369, 18.286], [4.667, 7.991, 16.198], [0.612, 1.172, 13.205], [10.114, 3.591, 15.046], [2.03, 2.395, 15.297], [3.222, 4.347, 16.592], [2.802, 7.337, 16.113], [9.796, 0.14, 14.074], [3.371, 0.155, 12.706], [0.942, 2.978, 13.636], [6.753, 9.305, 19.988], [1.609, 5.118, 18.32], [5.219, 4.008, 17.932], [7.056, 0.211, 18.361], [2.219, 10.205, 15.457], [3.945, 0.347, 14.568], [4.518, 4.454, 14.263]]}, "run_times": ["melt and quench of 2 cells with the learned potential PET-MAD, 64 runs (166 atoms): 2,126 to 6,181 s each on 4 vCPUs (AMD EPYC, Intel Xeon).", "r²SCAN relaxation, 127 runs (166 atoms): 137 to 1,280 s each on 16 vCPUs (AMD EPYC, Intel Xeon).", "HSE06 single point, 4 runs (166 atoms): 487 to 764 s each on 16 vCPUs (AMD EPYC, Intel Xeon)."]}